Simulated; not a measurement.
{"formula": "MgGeSb2", "space_group": "I-42d", "property": "Seebeck coefficient against doping and temperature", "of": {"carriers": "holes"}, "method": {"name": "Boltzmann equation at a constant relaxation time, on r²SCAN's bands with spin–orbit coupling and without rVV10", "program": "The DFT code and BoltzTraP2 26.3.1", "known_error": "In our tests on 18 doped crystals with gaps under 1 eV in r²SCAN, it missed 76 measured coefficients by 24 μV/K in the median, and nine in ten by under 100."}, "notes": ["Each mass is that of one parabolic band with as many holes and the same conductivity or Seebeck coefficient. Those are of the holes alone, and count the undoped crystal's own among them.", "The values without an axis are for grains of all orientations side by side.", "While one sign of carrier conducts, the coefficient depends on how the relaxation time changes with energy, and not on its length. The second set of values has scattering in proportion to the density of states, which in doped crystals missed measurements by more, nearly always falling short, and sometimes had the wrong sign.", "Doping only moves the Fermi level in the static crystal's bands, which is crude at 10²¹ per cm³. Phonon drag and polarons are left out, and whether the crystal can be so doped or so heated isn't calculated.", "The remaining notes are on the crystal's structure and ground state.", "Without spin–orbit coupling, a narrow gap in r²SCAN+rVV10 of a compound of Sb, Te, Hg or Tl can be too wide as well as too narrow.", "With spin–orbit coupling a gap in r²SCAN+rVV10 is usually too narrow, so it needn't be nearer the real one than the gap without."], "caution": "Some of these results are doubtful; see the notes after them.", "structure": {"cell": {"a": 6.41, "c": 12.089}, "sites": [["Mg", "4a", 0, 0, 0], ["Ge", "4b", 0, 0, 0.5], ["Sb", "8d", 0.2717, 0.25, 0.125]], "relaxed_in": "r²SCAN+rVV10", "starting_structure": "a calculated one from the Alexandria database"}, "values": {"net_doping_per_cm3": [1e+18, 1e+19, 1e+20, 1e+21], "seebeck_coefficient_microvolt_per_K": {"300 K": [326, 170, 85, 26], "600 K": [474, 298, 152, 55], "900 K": [97, 349, 205, 83]}, "seebeck_coefficient_with_scattering_by_density_of_states_microvolt_per_K": {"300 K": [225, 67, 30, -8], "600 K": [352, 171, 60, -7], "900 K": [266, 241, 98, 2]}, "seebeck_coefficient_by_axis_microvolt_per_K": {"a": {"300 K": [360, 198, 88, 25], "600 K": [494, 316, 155, 52], "900 K": [78, 355, 206, 77]}, "c": {"300 K": [296, 140, 79, 29], "600 K": [446, 271, 146, 62], "900 K": [131, 340, 203, 92]}}, "conductivity_over_relaxation_time_1e18_per_ohm_m_s": {"300 K": [0.1, 0.86, 6.4, 41], "600 K": [0.075, 0.71, 6.0, 39], "900 K": [0.2, 0.63, 5.4, 36]}, "conductivity_over_relaxation_time_by_axis_1e18_per_ohm_m_s": {"a": {"300 K": [0.071, 0.68, 6.3, 40], "600 K": [0.065, 0.63, 5.9, 38], "900 K": [0.2, 0.59, 5.3, 35]}, "c": {"300 K": [0.17, 1.2, 6.5, 44], "600 K": [0.095, 0.86, 6.3, 43], "900 K": [0.22, 0.7, 5.7, 40]}}, "undoped_seebeck_coefficient_microvolt_per_K": {"300 K": -21, "600 K": -74, "900 K": -51}, "undoped_seebeck_coefficient_with_scattering_by_density_of_states_microvolt_per_K": {"300 K": 585, "600 K": 313, "900 K": 219}, "undoped_seebeck_coefficient_by_axis_microvolt_per_K": {"a": {"300 K": -275, "600 K": -129, "900 K": -73}, "c": {"300 K": 308, "600 K": 21, "900 K": -9}}, "undoped_conductivity_over_relaxation_time_1e18_per_ohm_m_s": {"300 K": 9.6e-06, "600 K": 0.012, "900 K": 0.19}, "undoped_conductivity_over_relaxation_time_by_axis_1e18_per_ohm_m_s": {"a": {"300 K": 8.1e-06, "600 K": 0.012, "900 K": 0.19}, "c": {"300 K": 1.3e-05, "600 K": 0.014, "900 K": 0.2}}, "undoped_carriers_of_each_sign_per_cm3": {"300 K": 47000000000000.0, "600 K": 8.3e+16, "900 K": 1.6e+18}, "fermi_level_below_the_valence_band_top_eV": {"300 K": [-0.03, 0.05, 0.17, 0.46], "600 K": [-0.14, -0.01, 0.15, 0.44], "900 K": [-0.23, -0.1, 0.1, 0.41]}, "conductivity_mass_in_electron_masses": {"300 K": [0.27, 0.33, 0.44, 0.68], "600 K": [0.38, 0.4, 0.47, 0.71], "900 K": [0.46, 0.47, 0.52, 0.77]}, "seebeck_mass_in_electron_masses": {"300 K": [0.27, 0.34, 0.64, 0.88], "600 K": [0.47, 0.5, 0.67, 0.94], "900 K": [0.62, 0.63, 0.72, 0.96]}, "highest_power_factor_over_relaxation_time_1e10_W_per_m_K2_s": {"300 K": 4.7, "600 K": 15, "900 K": 28}, "doping_at_that_power_factor_per_cm3": {"300 K": 1e+20, "600 K": 2e+20, "900 K": 4e+20}, "seebeck_coefficient_at_that_power_factor_microvolt_per_K": {"300 K": 73, "600 K": 111, "900 K": 127}, "with_a_coefficient_of_at_least_100_microvolt_per_K": {"highest_power_factor_over_relaxation_time_1e10_W_per_m_K2_s": {"300 K": 4.2}, "doping_at_that_power_factor_per_cm3": {"300 K": 6e+19}, "seebeck_coefficient_at_that_power_factor_microvolt_per_K": {"300 K": 100}}, "gap_of_these_bands_eV": 0.6}, "ground_state": {"method": "r²SCAN+rVV10", "program": "dft", "energy_above_hull_meV_per_atom": 94, "magnetic_order": "none"}, "notes_on_the_results": {"notes": ["The undoped crystal's own electrons and holes change the coefficient by 10 μV/K or more up to 10¹⁸ per cm³ at 600 K and up to 10¹⁹ at 900 K, and the second set's often at heavier doping and lower temperature too. Those values hang on the gap, and on giving electrons and holes the same relaxation time. r²SCAN usually makes a gap too narrow. HSE06 gives these bands a gap of 0.87 eV.", "The bands have a gap of 0.60 eV, against a gap of 0.76 eV without spin–orbit coupling.", "Within 0.3 eV of their top, the valence bands have maxima at Γ (one valley) and at Γ (one valley, 0.14 eV lower).", "The sums count the calculated bands' states within 1.2 eV of the band edges, with BoltzTraP2's limit on the Fermi function's argument (fd._FD_XMAX) set to 60. For the second set, our script finds the mean squared velocity at each energy in bins of 0.005 meV, on up to eight randomly shifted k-meshes.", "BoltzTraP2 interpolated the bands from 216 k-points that symmetry leaves distinct, and misses further points near the edges by about 2 meV. As a check, the sums were repeated with those further points in the interpolation, with other random shifts. That changes the given tables of Seebeck coefficients and conductivities by 6% or less, with a coefficient's size taken as at least 86 μV/K and at most 500.", "The undoped values hang on the gap, and the coefficient above all on the assumption that electrons and holes have the same relaxation time. At 300, 600 and 900 K the two sets disagree even in its sign, so the bands alone don't settle it. At 300 and 600 K they hold only for a perfect crystal, since a real one's defects can outnumber so few carriers.", "The highest power factor is sought among the dopings of 10¹⁷ to 10²¹ per cm³ that give the coefficient the carriers' own sign, and leave the Fermi level within 0.5 eV of the gap. At 300 K its coefficient is under 100 μV/K in size, so the carriers' own conduction of heat would leave a poor thermoelectric."]}, "run_times": {"this_property": ["r²SCAN single point, 2 runs (8 atoms): 8 s (36 k-points) and 11 s (147 k-points) on 4 vCPUs (AMD EPYC).", "r²SCAN single point with band energies, 2 runs (8 atoms, 5×5×5 k-mesh): 9 s (bands at 7 k-points) and 21 s (bands at 61 k-points) on 4 vCPUs (AMD EPYC).", "r²SCAN+SOC single point with band energies, 4 runs (8 atoms, 75 k-points): from 12 s (bands at 20 k-points) to 45 s (bands at 114 k-points) on 16 vCPUs (AMD EPYC), summing to 1.8 min.", "BoltzTraP2, band interpolation and Boltzmann transport, 2 runs (8 atoms, 14 bands): 27 s (216 irreducible k-points) and 34 s (252 irreducible k-points) on 4 vCPUs (AMD EPYC).", "BoltzTraP2, band interpolation and search for valleys (8 atoms, 14 bands, 216 irreducible k-points): 10 s on 4 vCPUs (AMD EPYC).", "Together these used 37 vCPU-minutes."]}}